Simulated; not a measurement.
{"formula": "SrCl2", "space_group": "Fm-3m", "property": "effective masses", "method": {"name": "r²SCAN+rVV10 without spin–orbit coupling or phonons, as the bare bands' conductivity masses, averaged over each edge's carriers at 300 K", "program": "The DFT code and BoltzTraP2 26.3.1", "known_error": "In our tests against HSE06 with spin–orbit coupling, r²SCAN's mean masses were 8% off for the electrons of 12 semiconductors and 13% off for the holes of nine, which were mostly too light."}, "notes": ["The distance to the next band is the least at one k-point, among the states within 0.1 eV of the edge.", "The remaining notes are on the crystal's structure and ground state.", "A real form can lie above another if it is made at high pressure or temperature. DFT can also misrank two forms, as r²SCAN puts rutile above anatase, and hcp Co above bcc.", "The gap of a halide in r²SCAN+rVV10 is typically 25 to 35% too narrow, by our tests."], "caution": "The crystal's structure or ground state is in some doubt; see the notes after the results.", "structure": {"cell": {"a": 6.951}, "sites": [["Sr", "4a", 0, 0, 0], ["Cl", "8c", 0.25, 0.25, 0.25]], "relaxed_in": "r²SCAN+rVV10", "starting_structure": "a measured one from the Crystallography Open Database"}, "values": {"electron_mass_mₑ": 0.63, "electron_density_of_states_mass_mₑ": 1.1, "effective_density_of_conduction_states_at_300_K_per_cm3": 3e+19, "conduction_bottom_at": "Γ", "distance_to_the_next_conduction_band_eV": 0.72, "hole_mass_mₑ": 1.1, "hole_density_of_states_mass_mₑ": 3.9, "effective_density_of_valence_states_at_300_K_per_cm3": 2e+20, "valence_top_at": "X", "distance_to_the_next_valence_band_eV": 0.23}, "ground_state": {"method": "r²SCAN+rVV10", "program": "dft", "energy_above_hull_meV_per_atom": 9, "magnetic_order": "none"}, "notes_on_the_results": {"notes": ["The remaining notes are on the crystal's structure and ground state.", "The crystal lies 9 meV per atom above another structure of this formula, one built by analogy with a form of EuCl₂, in space group Pnma."]}, "run_times": {"this_property": ["r²SCAN+rVV10 single point with band energies, 6 runs (3 atoms, 5×5×5 k-mesh): from 4 s (bands at 10 k-points) to 8 s (bands at 320 k-points) on 4 vCPUs (AMD EPYC), summing to 38 s.", "BoltzTraP2, band interpolation and Boltzmann transport (3 atoms, 4 bands, 432 irreducible k-points): 28 s on 4 vCPUs (AMD EPYC).", "Together these used 4.4 vCPU-minutes."]}}